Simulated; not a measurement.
{"subject": "Diffusion of one Cu adatom on Al(111) with Ru in a quarter of its top layer", "series": ["Adatoms on Al(111) with Ru in a quarter of its top layer, in which the adatom changes", "Cu adatoms on Al(111), with a solute in a quarter of its top layer, in which the solute changes"], "substrate": "The cell has Al₆₀Ru₄ and one adatom, in 11.28 × 11.28 Å at 60°, and is 22.4 Å high. It was cut from the fcc crystal (a = 3.990 Å in r²SCAN+rVV10), with close-packed rows along x, and its lowest 32 atoms are held. The added element's arrangement is a chosen model, p(2×2), and wasn't compared with others, such as mixed, clustered or misfitted ones. The clean slab was relaxed in each semilocal method, also from one random shake, which found nothing lower by over 0.02 eV. No other reconstruction was tried, whatever the real face does.", "method": {"r²SCAN+rVV10": "Plane-wave PAW in the DFT code, with a cutoff of 450 eV (the middle of a smooth one), 3 × 3 k-points centred on Γ, Gaussian smearing of 0.15 eV extrapolated to zero, and a dipole correction. Sites and saddles were run without spin, unless a test of each found a lower magnetic state. Each site and saddle is converged to 0.03 eV/Å on DFT's own forces, and each saddle's DFT curvature along its path is negative or nearly zero, unless a doubt says otherwise. Forces had an SCF tolerance of 1e-6 eV an atom, which is looser than the default. Each energy had the default, and the program's search for lower electronic states.", "PBEsol": "Converged in the same way at its own lattice constant (+0.6%), with a cutoff of 420 eV. r²SCAN+rVV10's points didn't give its barriers, so it had a search of its own, from those paths.", "RPBE": "Converged in the same way at its own lattice constant (+1.9%), with a cutoff of 420 eV. r²SCAN+rVV10's points didn't give its barriers, so it had a search of its own, from those paths.", "search": "The learned potential PET-MAD-S v1.6.0, corrected to this case's 20 r²SCAN+rVV10 points, proposed the structures. From 9 unlike places it found 4 sites and traced 13 paths between sites, and 3 exchanges with one surface atom, of which DFT followed the lowest if it came within about 0.6 eV of the hops. Every energy here is DFT's, but which sites a saddle joins, and the stability of each point in other directions, rest on that corrected potential.", "left_out": "The energies have no zero-point or thermal part, and no spin–orbit coupling. The cell is neutral, and the surface has no defects but those named."}, "known_errors": ["No measurement on a strained, capped, alloyed or partly covered metal was compared. Against 87 measured barriers on flat faces, mostly of metals, r²SCAN+rVV10's median error is 26% (0.08 eV), more often too high than too low, which misses our mark of 20%. Between cases that share an adatom or a substrate and differ by over 0.1 eV, it has the right order in 169 of 186 pairs, with a mean error of 47% of the mean difference. The measurements have errors too, and those of different laboratories sometimes differ severalfold. On the 67 that all three have, the median errors are 25% in r²SCAN+rVV10, 26% in PBEsol and 19% in RPBE.", "Against 26 measured adsorption energies of metal atoms, nearly all on metals, r²SCAN+rVV10's median error is 26% (0.53 eV; always guessing the measured median gives 15%), and it binds too strongly in 21. That misses our mark of 10%.", "A harder search from other starts, begun on another potential, was made for 24 random cases of this sort. It changed none of 31 barriers by over 0.03 eV, and 2 more had a value in only one of the searches. Rearranged structures are only met by chance, and it met one over 0.1 eV below the usual search's lowest in 1 of those cases. In one its lowest site was 1.6 eV (20%) higher.", "In 15 random cases on flat metals, two more layers with a finer k-mesh and more vacuum changed barriers by a mean of 0.01 eV (2% of their mean size) and at most 0.03 eV, and adsorption energies by a mean of 0.04 eV (1% or less of their mean size) and at most 0.14 eV. In 1 case the larger cell gave no barrier. In one more the two cells' lowest sites were unlike structures, 2.8 eV apart.", "In 11 random cases on flat metals, a wider cell changed barriers by a mean of 0.01 eV (3% of their mean size) and at most 0.07 eV, and adsorption energies by a mean of 0.04 eV (1% of their mean size) and at most 0.11 eV. In one more the two cells' lowest sites were unlike structures, 1.1 eV apart."], "meanings": "An adsorption energy is from the clean slab and the free atom, and is negative where the atom binds. A barrier for hopping is the highest saddle on the lowest route that was found from the adatom's lowest site to a copy of it, less that site's energy. A structure counts as rearranged, and not as a site, if an atom of the slab has left its place, or if the adatom lies over 2 Å below where it would touch the slab from above (by covalent radii). In an exchange the adatom takes a surface atom's place, and that atom becomes the adatom. Its barrier also counts from the lowest site.", "doubts": ["Some of these results are doubtful; see the notes after them."], "energies_eV": {"barrier for hopping, in the easiest direction": {"r²SCAN+rVV10": 0.908, "RPBE": 0.212}, "barrier for exchange with a surface atom": {"r²SCAN+rVV10": 0.412, "PBEsol": 0.089, "RPBE": 0.0}, "adsorption energy": {"r²SCAN+rVV10": -3.709, "RPBE": -2.384}, "adsorption energy in the rearranged structure": {"r²SCAN+rVV10": -3.788}}, "not_found": ["The barrier for hopping in the easiest direction isn't given in PBEsol, as PBEsol's lowest route runs below the site from which it starts, by 0.26 eV on the corrected potential, so the atom may be trapped on the way. That route's top lies 0.24 eV above the site.", "The adsorption energy isn't given in PBEsol. Near r²SCAN+rVV10's site it converged to -4.83 eV, in a structure that its search didn't count as a site, and the lowest one that it did count has -2.96 eV."], "agreement_between_methods": ["Of the easiest hop and exchange, exchange is lower in r²SCAN+rVV10 and RPBE.", "They agree on the sign of each energy that more than one of them gives."], "rates_per_second": {"about": "At 25, 100, 250 and 400 °C, for crossing one copy of that saddle from the site that its barrier counts from, by transition-state theory with no tunnelling or recrossing. Every method takes r²SCAN+rVV10's prefactors, which treat the adatom alone, on a held slab, as a quantum harmonic oscillator. The prefactors haven't been checked against measurements, and an error of 0.1 eV in a barrier changes a rate 49-fold at 25 °C and 5.6-fold at 400 °C.", "hopping, in the easiest direction": {"prefactor": "5.0e12, 4.9e12, 4.9e12, 4.8e12 (from vibrations of 3.9, 4.3 and 6.4 THz at the site, and 4.4 and 5.1 THz across the saddle)", "r²SCAN+rVV10": "2.2e-3, 2.7e0, 8.7e3, 7.7e5", "RPBE": "1.3e9, 6.7e9, 4.4e10, 1.3e11", "fastest_over_slowest": "5.8e11, 2.5e9, 5.1e6, 1.6e5"}, "exchange with a surface atom": {"prefactor": "5.0e12, 4.9e12, 4.9e12, 4.8e12 (assumed to be that for hopping in the easiest direction, so these rates may be tenfold off or more)", "note": "The barrier is under 3 kT from 25 °C in RPBE, and from 100 °C in PBEsol. The motion is then no longer by separate hops, and the rate is only a scale.", "r²SCAN+rVV10": "5.4e5, 1.3e7, 5.2e8, 4.0e9", "PBEsol": "1.6e11, 3.1e11, 6.7e11, 1.0e12", "RPBE": "5.0e12, 4.9e12, 4.9e12, 4.8e12", "fastest_over_slowest": "9.2e6, 3.7e5, 9.3e3, 1.2e3"}}, "routes_in_r²SCAN+rVV10": {"barrier for hopping, in the easiest direction": "Routes of this height span the whole plane. On the corrected potential one of them has 3 moves, of 1.7, 2.5 and 2.5 Å, and advances by (2.8, 4.9) Å.", "barrier for exchange with a surface atom": "On the corrected potential the Al atom that is pushed out ends 3.8 Å from where the adatom was."}, "sites_and_saddles_in_r²SCAN+rVV10": {"lowest site": {"nearest_neighbours_A": "1 Al at 2.35, 1 Al at 2.40, 1 Ru at 2.43, 1 Al at 2.56, 1 Al at 2.64", "height_over_the_clean_slab's_outermost_atom_A": 0.59, "most_displaced_atom_of_the_slab": "Ru, by 1.12 Å, with its neighbours 1 Al at 2.39, 1 Al at 2.41, 1 Cu at 2.43, 1 Al at 2.44, 1 Al at 2.45, 1 Al at 2.65, 1 Al at 2.67, 1 Al at 2.79 Å", "adatom's_Hirshfeld_moment_muB": 0.0, "change_in_the_work_function_eV": -0.04, "atoms_around_the_adatom_A": "Cu 0.00 0.00 0.00; Al -2.28 0.44 -0.38; Al -0.71 -2.26 -0.38; Ru 1.84 1.04 -1.20; Al -0.35 -0.26 -2.53; Al 2.05 -1.55 -0.60; Al -0.35 2.67 -0.61; Al 0.86 2.21 -3.03; Al 2.42 -0.45 -3.01; Al -1.91 2.07 -2.91; Al -3.48 -2.05 -0.66; Al 0.89 -2.76 -2.91; Al 2.60 3.19 -0.33; Al 4.09 0.54 -0.36"}, "saddle of the hop": {"energy_over_the_lowest_site_eV": 0.908, "place": "a bridge", "nearest_neighbours_A": "2 Al at 2.32, 1 Al at 2.77, 1 Ru at 2.99", "height_over_the_clean_slab's_outermost_atom_A": 1.56, "most_displaced_atom_of_the_slab": "Al, by 0.21 Å", "adatom's_Hirshfeld_moment_muB": 0.0, "change_in_the_work_function_eV": -0.15, "adatom's_rough_share_of_the_motion_along_the_path": 0.92, "atoms_around_the_adatom_A": "Cu 0.00 0.00 0.00; Al 0.80 1.39 -1.67; Al -0.80 -1.39 -1.67; Al 2.06 -1.19 -1.42; Ru -2.05 1.19 -1.83; Al -0.69 0.40 -3.80; Al -0.68 3.70 -1.56; Al -3.55 -1.26 -1.56; Ru 0.72 -3.68 -1.87; Ru 3.55 1.22 -1.87"}, "saddle of the exchange": {"energy_over_the_lowest_site_eV": 0.412, "nearest_neighbours_A": "1 Al at 2.37, 1 Al at 2.47, 1 Ru at 2.49, 1 Al at 2.57, 1 Al at 2.59", "height_over_the_clean_slab's_outermost_atom_A": 0.45, "most_displaced_atom_of_the_slab": "Al, by 1.49 Å, with its neighbours 1 Cu at 2.37, 1 Ru at 2.41 Å", "adatom's_Hirshfeld_moment_muB": 0.0, "change_in_the_work_function_eV": -0.08, "adatom's_rough_share_of_the_motion_along_the_path": 0.33, "atoms_around_the_adatom_A": "Cu 0.00 0.00 0.00; Al -1.21 -2.01 0.26; Al -1.94 1.48 -0.42; Ru 1.63 1.65 -0.89; Al -0.27 0.57 -2.50; Al 2.35 -0.99 -0.46; Al 1.05 -1.87 -2.80; Al -3.50 -0.79 -0.42; Al -1.75 -1.93 -2.51; Al 1.06 -3.50 -0.50; Al 2.57 0.50 -2.79; Al -0.31 3.82 -0.48; Al -3.11 0.57 -2.73"}, "end of the exchange": {"nearest_neighbours_A": "1 Al at 2.45, 1 Al at 2.50, 1 Al at 2.53, 1 Al at 2.59, 1 Al at 2.60, 1 Ru at 2.70, 1 Al at 2.70, 1 Al at 2.83", "height_over_the_clean_slab's_outermost_atom_A": -0.25, "most_displaced_atom_of_the_slab": "Al, by 2.09 Å, with its neighbours 1 Ru at 2.41, 1 Cu at 2.45, 1 Al at 2.59 Å", "place": "in the place of the atom that it pushed out", "adatom's_Hirshfeld_moment_muB": 0.0, "change_in_the_work_function_eV": -0.08, "atoms_around_the_adatom_A": "Cu 0.00 0.00 0.00; Al -1.51 -1.58 1.12; Al -0.23 1.45 -2.03; Al 2.50 -0.24 0.26; Al 1.15 -0.98 -2.10; Al -1.66 -1.12 -1.66; Ru 1.32 2.35 -0.10; Al -1.41 2.29 0.22; Al 1.03 -2.62 0.18; Al -3.29 0.19 0.49; Al 2.61 1.45 -2.02; Al -3.02 1.44 -1.97; Ru -1.60 -3.56 -0.25; Al -0.12 -3.44 -2.16"}, "other site 1": {"energy_over_the_lowest_site_eV": 0.798, "place": "an fcc hollow (above no atom of the second layer)", "nearest_neighbours_A": "3 Al at 2.39", "height_over_the_clean_slab's_outermost_atom_A": 1.64, "most_displaced_atom_of_the_slab": "Al, by 0.09 Å", "adatom's_Hirshfeld_moment_muB": 0.0, "change_in_the_work_function_eV": -0.17, "atoms_around_the_adatom_A": "Cu 0.00 0.00 0.00; Al -1.50 -0.87 -1.65; Al 0.00 1.73 -1.65; Al 1.50 -0.87 -1.65; Ru 2.83 1.63 -1.95; Ru 0.00 -3.27 -1.95; Ru -2.83 1.63 -1.95"}}, "in_the_other_searches": {"PBEsol": {"lowest site": {"place": "an fcc hollow (above no atom of the second layer)", "nearest_neighbours_A": "3 Al at 2.39", "size_of_the_adatom's_moment_muB": 0.0}, "saddle of the easiest hop": {"place": "a bridge", "nearest_neighbours_A": "2 Al at 2.31, 1 Al at 2.75", "size_of_the_adatom's_moment_muB": 0.0}}, "RPBE": {"lowest site": {"place": "0.2 Å from an fcc hollow (above no atom of the second layer)", "nearest_neighbours_A": "1 Al at 2.47, 1 Al at 2.49, 1 Ru at 2.50", "size_of_the_adatom's_moment_muB": 0.0}, "saddle of the easiest hop": {"place": "a bridge", "nearest_neighbours_A": "2 Al at 2.38, 1 Al at 2.88, 1 Ru at 3.04", "size_of_the_adatom's_moment_muB": 0.0}}}, "clean_surface": {"work_function_eV": {"r²SCAN+rVV10": 4.26, "PBEsol": 4.23, "RPBE": 4.08}, "top_layer's_d_band_centre_from_the_Fermi_level_eV": {"r²SCAN+rVV10": {"Ru": -1.17}}}, "free_atom": {"moment_muB": {"r²SCAN+rVV10": 1.0, "PBEsol": 1.0, "RPBE": 1.0}}, "notes_on_the_results": {"doubts": ["In PBEsol another search's lowest site relaxed into a rearranged structure, 1.87 eV under its own. So its barriers are those of a metastable adatom.", "PBEsol converged on a lower minimum than the one given, which the search's last paths don't include, so it may have missed a lower site.", "RPBE converged on a lower minimum than the one given, which the search's last paths don't include, so it may have missed a lower site.", "The search met a structure in which the atom has gone beneath the surface, or displaced or reacted with its atoms, and which is 0.08 eV lower in r²SCAN+rVV10, 2.58 eV lower in PBEsol and 2.08 eV lower in RPBE. So any barriers are those of a metastable adatom. In r²SCAN+rVV10 that structure is the exchange's end.", "The separate search in PBEsol and RPBE gave a lower barrier for exchange with a surface atom. Its saddle isn't quite r²SCAN+rVV10's, so the difference may be a missed path's, and not the functional's.", "At the lowest site one of the slab's atoms has moved by 1.1 Å, so the adatom is partly embedded or the surface has buckled under it."]}, "run_times": ["r²SCAN+rVV10 relaxation of a bulk metal in the DFT code (1 atoms): 7 s on 8 vCPUs (AMD EPYC).", "r²SCAN+rVV10 relaxation of a clean slab (64 atoms): 142 s on 16 vCPUs (AMD EPYC).", "search for sites and paths on the learned potential PET-MAD-S v1.6.0 (65 atoms): 396 s on 8 vCPUs (AMD EPYC).", "r²SCAN+rVV10 single points that steer the search in the DFT code, 3 runs (65 atoms): 9 to 18 s each on one H100.", "search for sites and paths on the learned potential PET-MAD-S v1.6.0, corrected to the DFT points so far, 16 runs (65 atoms): 335 to 1,078 s each on 8 vCPUs (AMD EPYC, Intel Xeon).", "r²SCAN+rVV10 points that settle a minimum, and its search for lower states, in the DFT code, 4 runs (65 atoms): 29 to 43 s each on one H100.", "r²SCAN+rVV10 points that settle a saddle, and its search for lower states, in the DFT code, 2 runs (65 atoms): 31 s each on one H100.", "r²SCAN+rVV10 single point of a clean slab, with the search for lower states, in the DFT code (64 atoms): 32 s on one H100.", "r²SCAN+rVV10 states of a free atom in the DFT code (1 atoms): 31 s on 8 vCPUs (AMD EPYC).", "r²SCAN+rVV10 single points for the adatom's vibrations in the DFT code, 2 runs (65 atoms): 17 to 24 s each on one H100.", "PBEsol relaxation of a bulk metal in the DFT code (1 atoms): 5 s on 8 vCPUs (AMD EPYC).", "PBEsol relaxation of a clean slab, 2 runs (64 atoms): 10 to 14 s each on one H100.", "PBEsol single point of a clean slab, with the search for lower states, in the DFT code (64 atoms): 14 s on one H100.", "PBEsol states of a free atom in the DFT code (1 atoms): 11 s on 8 vCPUs (AMD EPYC).", "PBEsol points that settle a minimum, and its search for lower states, in the DFT code, 6 runs (65 atoms): 22 to 52 s each on one H100.", "PBEsol points that settle a saddle, and its search for lower states, in the DFT code, 3 runs (65 atoms): 26 to 68 s each on one H100.", "PBEsol single points that steer the search in the DFT code, 3 runs (65 atoms): 13 to 17 s each on one H100.", "RPBE relaxation of a bulk metal in the DFT code (1 atoms): 6 s on 8 vCPUs (AMD EPYC).", "RPBE relaxation of a clean slab, 2 runs (64 atoms): 12 to 27 s each on one H100.", "RPBE single point of a clean slab, with the search for lower states, in the DFT code (64 atoms): 13 s on one H100.", "RPBE states of a free atom in the DFT code (1 atoms): 11 s on 8 vCPUs (AMD EPYC).", "RPBE points that settle a minimum, and its search for lower states, in the DFT code, 10 runs (65 atoms): 26 to 51 s each on one H100.", "RPBE points that settle a saddle, and its search for lower states, in the DFT code, 3 runs (65 atoms): 31 to 73 s each on one H100.", "RPBE single points that steer the search in the DFT code, 5 runs (65 atoms): 9 to 16 s each on one H100."]}